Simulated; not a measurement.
{"formula": "KNa5H6", "space_group": "C2/m", "property": "spin–orbit splittings at the band edges", "method": {"name": "r²SCAN with spin–orbit coupling", "program": "dft", "known_error": "In our tests on 11 semiconductors with no atom heavier than tellurium, r²SCAN's split-off energies were typically 5% under the measured ones (in Carrier and Wei, arXiv:cond-mat/0403409), while its gaps are usually too narrow, and its spin splittings have had only one test against measurement (Sakano et al., arXiv:1205.3005)."}, "notes": ["The bands, and so the gap, were made self-consistent with spin–orbit coupling, with no atom moved.", "The crystal has an inversion, which with time reversal keeps every level twofold, so no band's spins are split.", "Coordinates of k are in the reciprocal axes of the conventional cell.", "The remaining notes are on the crystal's structure and ground state.", "The gap in r²SCAN is typically 20 to 30% too narrow, by our tests."], "structure": {"cell": {"a": 6.078, "b": 10.552, "c": 6.053, "beta": 109.4}, "sites": [["K", "2a", 0, 0, 0], ["Na", "2d", 0, 0.5, 0.5], ["Na", "4g", 0, 0.3324, 0], ["Na", "4h", 0, 0.1719, 0.5], ["H", "4i", 0.2659, 0, 0.7317], ["H", "8j", 0.2353, 0.3216, 0.7449]], "relaxed_in": "r²SCAN", "starting_structure": "a calculated one from the Alexandria database"}, "values": {"r²SCAN_gap_without_the_coupling_eV": 3.97, "r²SCAN_gap_with_the_coupling_eV": 3.97, "valence_top_at": "near k = (0.17, 0.08, 0.21)", "conduction_bottom_at": "Γ", "valence_spin_splitting_meV": 0, "valence_spin_splitting_coefficient_α_eV_Å": 0, "conduction_spin_splitting_meV": 0, "conduction_spin_splitting_coefficient_α_eV_Å": 0}, "ground_state": {"method": "r²SCAN", "program": "dft", "energy_above_hull_meV_per_atom": 24, "magnetic_order": "none"}, "notes_on_the_results": {"notes": ["Without the coupling, neither edge is a threefold level that lies clear of the other bands, so no split-off energy is given."]}, "run_times": {"this_property": ["r²SCAN+SOC single point with band energies (12 atoms, 60 k-points, with a search for the band edges over many further k-points): 17 s on 16 vCPUs (Intel Xeon)."]}}